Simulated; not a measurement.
{"formula": "KMoO3(IO3)", "space_group": "P2_1/c", "property": "core-level shift in X-ray photoemission", "of": {"line": "O 1s", "reference": "IrO₂, in space group 136"}, "method": {"name": "r²SCAN without spin–orbit coupling, with a core electron taken out of one atom in a supercell of 72 atoms, and the valence electrons relaxed (ΔSCF). Our own script subtracts the reference crystal's result", "program": "VASP 6.6.1, with our DFT code and pydefect 0.10.1 for a charged supercell's images", "known_error": "In our tests on 16 lines of oxides with a gap, 11 shifts were 0.4 to 1.5 eV above the measured ones, by 1.1 on average, and the others, which were Ti's and those of the narrow-gap Bi₂O₂Se, were up to 0.8 below them."}, "notes": ["The hole leaves the supercell charged. The screening part includes a correction of +0.55 eV for its periodic images, with the electrons' permittivity of 3.0 to 4.1 that our DFT code gives in r²SCAN.", "Counted from the valence band's top, as the known error's measurements of such crystals are too, a shift tells as much of that top as of the atom's charge. Counted from the Fermi level, as most spectra are, the line would lie higher by up to that top's real distance from the conduction band. The top is r²SCAN's, whose error differs between kinds of state, so a small shift between two crystals with unlike tops may be the functional's.", "The sites of O are numbered as the structure lists them, and a value without a site is the mean over its atoms.", "A positive shift is a higher binding energy than the reference's. The initial-state part is from the level's depth in the ground state, and the screening part is positive where the hole is screened less well than in the reference. Satellites, vibrations and surfaces are left out.", "The level's depth is from the crystal's own cell, and the screening part from two runs of the supercell with the same settings, with the hole and without. There the hole's atom is a species of its own, and the others may have softer PAW files.", "The reference was calculated at its measured structure.", "The remaining notes are on the crystal's structure and ground state.", "In a wide-gap oxide of Ti, V, Nb, Ta, Mo or W, the gap in r²SCAN is typically 0 to 15% below the measured edge of absorption, by our tests."], "structure": {"cell": {"a": 7.536, "b": 7.497, "c": 10.77, "beta": 112.26}, "sites": [["K", "4e", 0.0847, 0.2302, 0.4259], ["Mo", "4e", 0.4889, 0.4984, 0.2199], ["I", "4e", 0.3092, 0.6756, 0.4552], ["O", "4e", 0.0651, 0.7145, 0.3519], ["O", "4e", 0.2703, 0.5473, 0.589], ["O", "4e", 0.268, 0.5693, 0.1011], ["O", "4e", 0.3487, 0.0259, 0.8678], ["O", "4e", 0.3555, 0.0505, 0.3566], ["O", "4e", 0.4717, 0.2421, 0.6981]], "relaxed_in": "r²SCAN", "starting_structure": "a calculated one from the Materials Project"}, "values": {"binding_energy_from_the_valence_band_top_eV": 528.18, "binding_energy_shift_eV": -1.82, "initial_state_part_eV": -3.17, "screening_part_eV": 1.35, "binding_energy_from_the_valence_band_top_by_site_eV": {"O1": 528.13, "O2": 528.45, "O3": 527.95, "O4": 528.27, "O5": 528.11, "O6": 528.16}, "binding_energy_shift_by_site_eV": {"O1": -1.87, "O2": -1.55, "O3": -2.05, "O4": -1.73, "O5": -1.89, "O6": -1.84}, "initial_state_part_by_site_eV": {"O1": -3.49, "O2": -3.08, "O3": -3.18, "O4": -3.2, "O5": -3.02, "O6": -3.08}, "screening_part_by_site_eV": {"O1": 1.62, "O2": 1.53, "O3": 1.13, "O4": 1.47, "O5": 1.13, "O6": 1.24}, "counted_from": "the valence band's top", "reference_counted_from": "the Fermi level"}, "ground_state": {"method": "r²SCAN", "program": "our DFT code", "energy_above_hull_meV_per_atom": 0, "magnetic_order": "none"}, "run_times": {"this_property": ["Our DFT code, r²SCAN DFPT permittivity and Born charges with their ground state (36 atoms, 3×3×3 k-mesh, further k-points of its own for the field's response): 66 s on 16 vCPUs (AMD EPYC).", "pydefect, image-charge correction: 2 s on 4 vCPUs (AMD EPYC).", "Its runs, timed or not, include those on its reference."]}}